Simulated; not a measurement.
{"formula": "Rb2Hg3S4", "space_group": "Ibam", "property": "point defect", "of": {"defect": "Hg vacancy", "site": ["Hg", "8g", 0, 0.3435, 0.25]}, "method": {"name": "HSE06 supercell at one k-point, with the atoms held where r²SCAN+rVV10 left them after a search in PBEsol, and corrected for its size", "program": "VASP 6.6.1, with our DFT code for the band gap and the permittivities, and pydefect 0.10.1 for the correction"}, "notes": ["Charges from +4 to −2 were calculated, in a supercell of 54 atoms whose images lie 11.3 Å apart. There, at one mean-value k-point, away from Γ, VASP relaxed 29 defect structures with PBEsol, and then, with r²SCAN+rVV10, the best at each charge that the defect held. A relaxation stops, often at its first step in the second functional, once it is predicted to gain under 4 meV more in the first or 8 meV in the second, and that gain is counted. One that runs out of steps may have up to 50 meV left. The size correction (after Kumagai and Oba) uses a static permittivity of 9 to 28 by axis. Of two sites it is on the one that is lowest at a charge of −2, by 0.25 eV in PBEsol. Its other charges were started only there, and on another site its levels may differ.", "VASP then ran HSE06 on seven of the defect's structures and on the perfect cell, with the atoms held. Those are the states that were stable in r²SCAN or might become so, and the hybrid hasn't tested any other charge. The valence-band top is the perfect cell's highest level, moved by r²SCAN's step from its k-point to the true top, and the gap of 2.7 eV is HSE06's by our DFT code. These values leave out spin–orbit coupling, which hardly changes the ground state's gap.", "Only the nearest neighbours are listed, so longer bonds may be left out.", "The remaining notes are on the crystal's structure and ground state.", "The gap in r²SCAN+rVV10 is typically 20 to 30% too narrow, by our tests."], "caution": "Some of these results are doubtful; see the notes after them.", "structure": {"cell": {"a": 6.2, "b": 11.28, "c": 14.029}, "sites": [["Rb", "8j", 0.2379, 0.3797, 0], ["Hg", "4a", 0, 0, 0.25], ["Hg", "8g", 0, 0.3435, 0.25], ["S", "16k", 0.2256, 0.1316, 0.1354]], "relaxed_in": "r²SCAN+rVV10", "starting_structure": "a calculated one from the Open Quantum Materials Database"}, "values": {"host_band_gap_eV": 2.73, "stable_charges": [3, 2, 0, -2], "further_charges_may_be_stable": true, "transition_levels": [{"charges": "+3/+2", "above_valence_band_eV": 0.1, "below_conduction_band_eV": 2.62}, {"charges": "+2/0", "above_valence_band_eV": 1.06, "below_conduction_band_eV": 1.66}, {"charges": "0/-2", "above_valence_band_eV": 1.51, "below_conduction_band_eV": 1.22}]}, "ground_state": {"method": "r²SCAN+rVV10", "program": "our DFT code", "energy_above_hull_meV_per_atom": 0, "magnetic_order": "none"}, "notes_on_the_results": {"notes": ["As the Fermi level rises through the gap, the defect's charge goes from +3 to +2, then 0, then −2. (+3/+2) lies 0.10 eV above the valence-band top and 2.62 eV below the conduction-band bottom. (+2/0) lies 1.06 eV above the valence-band top and 1.66 eV below the conduction-band bottom. It takes more than one electron at once (negative U), and there the charge +1 lies 0.37 eV higher. (0/−2) lies 1.51 eV above the valence-band top and 1.22 eV below the conduction-band bottom. It takes more than one electron at once (negative U), and there the charge −1 lies 0.90 eV higher.", "Counting from the valence-band top, the study from r²SCAN+rVV10's energies, in the same gap, has (+3/+2) at 0.22 eV; (+2/0) at 0.91 eV; (0/−2) at 1.45 eV.", "At a charge of −2, its 2 nearest S (at first 2.36 Å away) move about 0.1 Å outwards. At a charge of 0, one S atom nearby moves 1.3 Å towards the site, and then has 1 S at 2.08 Å, while one other S atom moves 1.3 Å towards the site. At a charge of +2, one S atom nearby moves 2.2 Å, into the empty site, and then has 2 S at 2.05 to 2.10 Å. At a charge of +3, with one unpaired electron and 68% of the atoms' spin on two S, one S atom nearby moves 2.4 Å, into the empty site, and then has 2 S at 1.98 to 2.05 Å.", "At a charge of 0 or above, the vacancy's holes can bond the anions around it in many ways. So further starting structures brought those anions together, or moved one towards the empty site. The most promising new structures, if any, were also relaxed in r²SCAN+rVV10, and count where it finds them clearly lower. A still lower one isn't ruled out. That near the valence-band top, and at so high a charge, (+3/+2) may not lie in the gap at all, given the error of the correction for the cell's size.", "The study in r²SCAN has these doubts, which the hybrid hasn't tested. With the Fermi level at the valence-band top, S on Hg's site and a distant vacancy of S together cost 0.5 eV less, so there this vacancy may turn into such a pair.", "In the study in r²SCAN, the last hole at a charge of +3 is bound hardly more deeply, if at all, than one that traps itself in the perfect crystal, which gains perhaps 0.24 eV with its self-interaction avoided. So it may belong or pass to the host, and that charge may not be stable. HSE06 often makes so wide a gap too narrow, by a few tenths of an eV or, in the widest, by over 2 eV, so levels may lie further from one edge or both than is given, and one just inside the true gap may be missed."], "on_the_method": {"known_error": "This sort of defect wasn't checked systematically, but donors' levels deeper than 0.1 eV were 0.3 eV from measured ones on average, and anion vacancies' 0.5 eV."}}, "run_times": {"this_property": ["Our DFT code, r²SCAN single point, 2 runs (18 atoms): 13 s (24 k-points) and 29 s (80 k-points) on 4 vCPUs (Intel Xeon).", "Our DFT code, r²SCAN single point with band energies, 2 runs (18 atoms, 24 k-points): 11 s (bands at 33 k-points) and 16 s (bands at 59 k-points) on 16 vCPUs (Intel Xeon).", "Our DFT code, r²SCAN single point with band energies (18 atoms, 45 k-points, bands at 4 k-points): 19 s on 4 vCPUs (Intel Xeon).", "Our DFT code, HSE06 single point with band energies (18 atoms, 24 k-points, bands at 2 k-points): 3.3 min on 16 vCPUs (Intel Xeon).", "Our DFT code, r²SCAN DFPT Γ-point phonons, permittivity and Born charges with their ground state (18 atoms, 45 k-points, further k-points of its own for the field's response): 2.4 min on 16 vCPUs (Intel Xeon).", "pydefect, finite-size charge corrections, 43 runs: 2 to 4 s each on 4 vCPUs, summing to 1.8 min.", "Its runs, timed or not, include those on the perfect crystal, and the semilocal search for the defect's structures."]}}